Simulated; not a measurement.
{"formula": "CaAuSn2", "space_group": "Cmcm", "property": "Mössbauer parameters", "of": {"nucleus": "119Sn"}, "method": {"name": "r²SCAN", "program": "dft", "known_error": "In our tests its isomer shifts missed 27 measured ones by 0.12 mm/s on average, and its splittings were typically a quarter off, and too large for tin(II)."}, "notes": ["The parameters are for atoms at rest. Velocities are for the γ ray of 23.87 keV. The splitting has the sign of eQVzz, for the excited level's tabulated quadrupole moment Q of −132 mb (Stone, IAEA, INDC(NDS)-0833, 2021).", "The isomer shift is against CaSnO₃ or SnO₂, from the density at the nucleus by a straight line that is fitted to the measured shifts of 27 sites. How well it ranks similar crystals hasn't been tested.", "Spin–orbit coupling is left out, which can move the gradients at and beside Au and Sn. In our tests it moved some heavy elements' by next to nothing, and Bi's in Bi₂Se₃ by over half.", "The remaining notes are on the crystal's structure and ground state.", "r²SCAN puts grey tin, the reference for Sn, about 0.1 eV per atom too far below white tin, the metal (against the real difference in Mehl et al., arXiv:2010.07168). So a metal's formation energy can be about 0.1 eV too high for each Sn atom, as our fit to measured intermetallics also finds, with a wide scatter. That changes its energy above the hull only where elemental Sn is a competing phase."], "values": {"sites": {"Sn": {"isomer_shift_mm_per_s": 2.33, "quadrupole_splitting_mm_per_s": -1.07, "Vzz_1e21_V_per_m2": 12.0, "asymmetry": 0.7, "Vzz_axis": "at 82° to its shortest bond (to Au)"}}}, "structure": {"cell": {"a": 4.509, "b": 11.703, "c": 7.514}, "sites": [["Ca", "4c", 0, 0.0817, 0.25], ["Au", "4c", 0, 0.8132, 0.25], ["Sn", "8f", 0, 0.3677, 0.0404]], "relaxed_in": "r²SCAN", "starting_structure": "a calculated one from the Alexandria database"}, "ground_state": {"method": "r²SCAN", "program": "dft", "energy_above_hull_meV_per_atom": 111, "magnetic_order": "none"}, "notes_on_the_results": {"notes": ["By Löwdin's projections, Sn's valence shell holds 1.57 s and 2.87 p electrons, of which the p orbital along the axis of Vzz holds 0.85 electrons, and the two across it 1.01 each on average. These counts move charge from anions to cations, so they compare only between sites with like neighbours, and to about 0.03 electron. In our tests an imbalance of under 0.2 electron followed the gradient poorly. In a few test crystals an s electron was worth about +3.6 mm/s of shift, and a p electron −0.4."]}, "run_times": {"this_property": ["r²SCAN single point with electric field gradients, 2 runs (8 atoms): 17 s (960 k-points) and 19 s (2,160 k-points) on 16 vCPUs.", "r²SCAN single point (8 atoms, 540 k-points): 29 s on 4 vCPUs (AMD EPYC).", "Together these used 12 vCPU-minutes."]}}